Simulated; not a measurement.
{"formula": "K2Sn(NH2)6", "space_group": "R-3", "property": "point defect", "of": {"defect": "K vacancy"}, "method": {"name": "r²SCAN supercell at one k-point, searched from several starting structures in PBEsol, corrected for its size, and set against HSE06's band edges", "program": "VASP 6.6.1, with our DFT code for the band edges and the permittivity, and pydefect 0.10.1 for the correction", "known_error": "This sort of defect wasn't checked systematically, but donors' levels deeper than 0.1 eV were 0.4 eV from measured ones on average, and anion vacancies' 0.6 eV, and localised holes were up to 0.8 eV too deep; formation energies were 0.5 eV off for Schottky and Frenkel pairs, nearly all in halides, and a like calculation of neutral oxygen vacancies was 0.8 eV off."}, "notes": ["Charges from +1 to −1 were calculated, in a supercell of 84 atoms whose images lie 9.9 Å apart. There, at one mean-value k-point, away from Γ, VASP relaxed five defect structures with PBEsol, and then, with r²SCAN, the best at each charge that the defect held. A relaxation stops, often at its first step in the second functional, once it is predicted to gain under 4 meV more in the first or 8 meV in the second, and that gain is counted. One that runs out of steps may have up to 50 meV left. The size correction (after Kumagai and Oba) uses a static permittivity of 4.7 to 5.3 by axis.", "The remaining notes are on the crystal's structure and ground state.", "The gap in r²SCAN is typically 20 to 30% too narrow, by our tests."], "caution": "Some of these results are doubtful; see the notes after them.", "structure": {"cell": {"a": 6.317, "c": 20.026}, "sites": [["K", "6c", 0, 0, 0.178], ["Sn", "3a", 0, 0, 0], ["N", "18f", 0.003, 0.2795, 0.0657], ["H", "18f", 0.0421, 0.7636, 0.2957], ["H", "18f", 0.0692, 0.5534, 0.2584]], "relaxed_in": "r²SCAN", "starting_structure": "a calculated one from the Materials Project"}, "values": {"host_band_gap_eV": 3.84, "stable_charges": [0, -1], "further_charges_may_be_stable": true, "transition_levels": [{"charges": "0/-1", "above_valence_band_eV": 1.77, "below_conduction_band_eV": 2.07, "kind": "hole localised at the defect"}], "formation_energy_with_fermi_level_at_valence_band_top_eV": {"0": 2.41, "-1": 4.17}, "formation_energy_with_fermi_level_in_mid_gap_eV": 2.26, "growth_for_these_energies": {"chemical_potentials_from_elements_at_0_K_eV": {"K": -0.71}, "in_equilibrium_with": ["solid K₆Sn₂₅ from the Materials Project", "solid K(NH₃)₂NH₂ from the Materials Project", "solid KSn from the Materials Project"]}, "unpaired_electrons": {"0": 1, "-1": 0}, "capture_of_a_carrier": {"charge_before": 0, "captures": "electron", "zero_phonon_line_eV": 2.07, "relaxation_energy_eV": 1.38, "mean_phonon_energy_meV": 54, "huang_rhys_factor": 25.7, "classical_barrier_to_nonradiative_capture_eV": 0.09, "emission_peak_if_radiative_eV": null, "emission_width_at_300_K_eV": null}}, "ground_state": {"method": "r²SCAN", "program": "our DFT code", "energy_above_hull_meV_per_atom": 0, "magnetic_order": "none"}, "notes_on_the_results": {"notes": ["Aligned by the mean electrostatic potential, HSE06's valence-band top lies 0.60 eV below r²SCAN's, and its conduction-band bottom 0.27 eV above r²SCAN's, whose gap is 2.96 eV with the supercell's settings. These values leave out spin–orbit coupling, which hardly changes the ground state's gap. Unless it is said below, a deep level stays put while those edges move, so its depth changes by that edge's shift.", "At the level (0/−1) the hole is localised on a pair of N that were 3.20 Å apart. Its energy is taken from the orbital that it empties, in the distorted cell with that orbital filled, since r²SCAN would spread it out, and moves with the valence-band top from r²SCAN to HSE06. It isn't known whether the defect can turn positive, since no starting structure put a second hole into the first one's distortion.", "At a charge of −1, its 6 nearest N (at first 2.85 to 2.93 Å away) move about 0.1 Å outwards, and its 9 nearest H (at first 2.87 to 3.46 Å away) move by up to 0.1 Å outwards and 0.3 Å inwards. At a charge of 0 the defect has the localised hole. It is shared by two N, which close from 3.20 to 2.65 Å and hold 49% and 39% of its orbital.", "By these energies the crystal can't form from H₂ and N₂ at 1000 K and 1 bar (−0.71 eV for H and −1.03 eV for N), so the growth that needs the least of those gases is taken, whether or not it is the best.", "At a charge of 0 the defect can capture an electron from the conduction-band bottom, which frees 2.07 eV. The atoms then move, by 4.1 amu^½ Å in mass-weighted distance, and give 1.38 eV to phonons, so the emission peaks at 0.69 eV. Of that relaxation, 0.35 eV is the correction for the cell's size, mostly for the ions' polarisation beyond it. The motion and its forces are only those within the cell. By the forces that set off that motion, the phonons' mean energy is 54 meV, and so the Huang–Rhys factor is 26. That makes the band 0.64 eV wide at half its height in the cold, and 0.73 eV at 300 K. The two states' parabolas cross 0.09 eV up, which is the classical barrier to capture without light. Any error in HSE06's gap passes into these energies. Stiff modes rule the phonons' mean energy, so the Huang–Rhys factor is a lower bound. By these energies so much of what the capture frees goes to phonons that it would hardly give light, so its peak and width are only for information. In our tests in GaN, this method's emission peaks were 0.15 to 0.9 eV too low.", "By this method a hole also traps itself in the perfect crystal, by 0.64 eV, so no more than the rest of its depth binds it to the defect.", "HSE06 often makes so wide a gap too narrow, by a few tenths of an eV or, in the widest, by over 2 eV, so levels may lie further from one edge or both than is given, and one just inside the true gap may be missed. The edges' error also passes into the formation energies of charged states, and of those with a shallow or localised carrier."]}, "run_times": {"this_property": ["Our DFT code, r²SCAN single point (21 atoms, 50 k-points): 6 s on 4 vCPUs (AMD EPYC).", "Our DFT code, HSE06 single point (21 atoms, 50 k-points): 31 s on 16 vCPUs (AMD EPYC).", "Our DFT code, r²SCAN single point with band energies (21 atoms, 98 k-points, bands at 4 k-points): 9 s on 4 vCPUs (AMD EPYC).", "Our DFT code, r²SCAN DFPT Γ-point phonons, permittivity and Born charges with their ground state (21 atoms, 81 k-points, further k-points of its own for the field's response): 32 s on 16 vCPUs (AMD EPYC).", "pydefect, finite-size charge corrections, 10 runs: 2 to 4 s each on 4 vCPUs (AMD EPYC), summing to 26 s.", "Its runs, timed or not, include those on the perfect crystal, and any on an element, but not those behind its hull of competing phases."]}}